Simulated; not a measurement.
{"property": "XPS core-level shifts at a defect", "host": "bixbyite Y₂O₃", "formula": "Y2O3", "space_group": "Ia-3", "defect": "Ge on a site of Y next to Ge on a site of Y", "symbol": "Ge_Y–Ge_Y(-2)", "charge": -2, "series": ["Core-level shifts of Ge in bixbyite Y₂O₃", "Core-level shifts of the host's atoms around a guest on a site of Y next to Ge on a site of Y in bixbyite Y₂O₃"], "method": "Every value is calculated by DFT, and not measured, in the plane-wave PAW program VASP 6.6.1. The cell has 160 sites, on a lattice from r²SCAN in our DFT code, with one mean-value k-point, a cutoff of 410 eV, a finer grid for the density than usual and the PAW files Ge_d_GW, O and Y_sv. The start is the lowest state of this charge in an earlier search of many sites, shapes and spins, in r²SCAN and HSE06. Its relaxation is in the meta-GGA r²SCAN, as a closed shell. That state's bonds, charges and core levels are used to choose at most three atoms, within 5.5 Å of the defect. On that structure, r²SCAN, the screened hybrid HSE06 and the GGA PBEsol give each one's binding energy as the difference of two total energies (ΔSCF), without and with a whole core hole. Its electron leaves the cell, the valence electrons relax, and the atoms and the other core electrons are held. The hole has no spin, and there is no spin–orbit coupling. Such an energy holds a constant of the PAW file, so only its shift is given, from a reference in the same supercell. Our own code aligns each cell with the perfect one by its far atoms' core levels, and takes out the potential of a charged defect's images, as Kumagai and Oba's point charges (Phys. Rev. B 89, 195205) in the crystal's calculated static permittivity. Bader charges are from critic2, with the smooth valence density summed in the whole density's basins, so they can differ from all-electron ones. The warm-ups start from neutral atoms' density, which in a charged cell draws a harmless warning from VASP's mixer (BRMIX).", "definitions": "A positive shift is to a higher binding energy. It's that between two peaks of one sample, with one Fermi level, in the limit of few defects. A defect that moves the Fermi level also moves all the peaks together, which isn't counted. A charged defect's own potential is counted, with no screening by free carriers or by a nearby defect of the other sign. The initial-state part is from the Kohn–Sham core level in the ground state, and the screening part is the rest, which is negative where the electrons screen the hole better than at the reference. The final state is the one that an SCF with a closed shell reached, and there are no satellites, widths or intensities. Few atoms lie beside a dilute defect, so a shift doesn't show that its peak could be seen. A small v is a vacancy.", "lab_check": "This method missed its lab check, whose mark was a mean miss of 25%. On 36 shifts of a host's atom with one or two known bonds changed, r²SCAN's mean miss was 0.63 eV, or 56% of the measured shifts' mean size (59% in HSE06 and 52% in PBEsol). Of the 34 that were measured at 0.3 eV or more, it gave 33 the right sign and 1 almost no shift, but it gave the smaller shift of Si–H in silicon the wrong sign. All are lines of O, C, Si, Ge or As, so no metal's line was checked, and none was measured at a lone defect in a bulk crystal. They are of the same bond at a surface, at an interface or in a film, where its strain, screening and charge differ. Our shift was too large in 13 of the 14 where our defect was charged (mostly O–H), and too small in 15 of the 22 where it was neutral. On 6 shifts between two forms of a guest, mostly in heavily doped or implanted samples, r²SCAN's mean miss was 2.55 eV (89%), with every sign right. Most of that miss is from two shifts in SiO₂ between forms of opposite charge, which it made about 2.5 times too large.", "known_error": "In our tests in r²SCAN, a cell about twice as large moved 35 shifts at 16 charged defects by a mean 0.02 eV (1.5% of their mean size) and at most 0.08, and 12 shifts at 6 neutral ones by a mean 0.04 eV (6%) and at most 0.15, at a deep defect in silicon. A cutoff of 600 eV with harder PAW files for the light elements moved 20 shifts by a mean 0.01 eV (0.7%). Like atoms' core levels in the perfect cells differ by up to 0.04 eV, and mostly by under 0.01, so a shift of under 0.1 eV means little. Searching 61 defects again, with three times the random moves, found a lower state at 7 of their 183 stable charges (4%).", "lines": [{"line": "Ge 2p", "atom": "Ge1", "which": "the defect's own Ge", "neighbours_in_r²SCAN": "3 O at 1.86 to 2.10 Å", "Bader_charge_in_r²SCAN_e": 1.26, "against": "the line of Ge_Y(+1) in the same crystal", "shift_eV": {"r²SCAN": -2.55, "HSE06": -2.58, "PBEsol": -2.37}, "agreement_between_methods": "The three methods agree on the sign. They span 0.21 eV, or 8% of their mean size.", "parts_in_r²SCAN_eV": {"initial_state": -2.42, "screening": -0.13}, "alignment_and_images_included_in_r²SCAN_eV": -0.71, "reference_sites_in_r²SCAN": [{"neighbours": "4 O at 1.82 Å", "Bader_charge_e": 2.39}]}, {"line": "Ge 2p", "atom": "Ge2", "which": "the defect's own Ge", "neighbours_in_r²SCAN": "3 O at 1.91 to 2.03 Å", "Bader_charge_in_r²SCAN_e": 1.26, "against": "the line of Ge_Y(+1) in the same crystal", "shift_eV": {"r²SCAN": -2.17, "HSE06": -2.2, "PBEsol": -2.01}, "agreement_between_methods": "The three methods agree on the sign. They span 0.19 eV, or 9% of their mean size.", "parts_in_r²SCAN_eV": {"initial_state": -2.05, "screening": -0.12}, "alignment_and_images_included_in_r²SCAN_eV": -0.71, "reference_sites_in_r²SCAN": [{"neighbours": "4 O at 1.82 Å", "Bader_charge_e": 2.39}]}, {"line": "O 1s", "atom": "O3", "which": "the O whose bonds the defect changes most, or one of several such, which is on or near a site of its own, 1.9 Å from the nearest part of the defect", "neighbours_in_r²SCAN": "1 Ge at 1.86 Å and 2 Y at 2.18 to 2.44 Å", "Bader_charge_in_r²SCAN_e": -1.4, "against": "the line of O in the perfect crystal", "shift_eV": {"r²SCAN": -0.89, "HSE06": -0.93, "PBEsol": -0.88}, "agreement_between_methods": "The three methods agree on the sign. They span 0.05 eV, or 6% of their mean size.", "parts_in_r²SCAN_eV": {"initial_state": -0.66, "screening": -0.23}, "alignment_and_images_included_in_r²SCAN_eV": -0.49, "reference_sites_in_r²SCAN": [{"neighbours": "4 Y at 2.25 to 2.33 Å", "Bader_charge_e": -1.47}]}], "structure_in_r²SCAN": {"shape": "One Ge lies on a 6-fold site of Y, with 3 O at 1.86 to 2.10 Å. One Ge lies 0.42 Å from a 6-fold site of Y, with 3 O at 1.91 to 2.03 Å. Those two atoms are 3.68 Å apart. The site of Y that holds Ge is of kind 2 of 2, which has 6 O at 2.25 to 2.33 Å in the perfect crystal. The site of Y that holds Ge is of kind 1 of 2, which has 6 O at 2.28 Å in the perfect crystal.", "largest_force_eV_per_Å": 0.03, "triplet_above_the_closed_shell_at_this_structure_and_k_point_eV": 3.16, "nearest_and_most_shifted_atoms": {"columns": "atom, x, y and z (Å from the defect's middle), Bader charge (e), and initial-state shift (eV; Ge 2p, O 1s and Y 3d) from its own site in the perfect crystal, or for one of the defect's own atoms from its reference", "rows": ["Ge1 1.200 0.230 -1.378 +1.26 -2.42", "Ge2 -1.200 -0.230 1.378 +1.26 -2.05", "O3 0.787 1.684 -0.297 -1.40 -0.66", "O4 -0.576 -1.614 0.220 -1.40 -0.39", "O5 2.550 1.155 -2.507 -1.43 -0.16", "O6 -2.719 -1.205 2.263 -1.43 +0.04", "O7 0.030 -0.977 2.815 -1.43 -0.08", "O8 2.553 -0.852 -0.189 -1.43 -0.29", "O9 -0.494 1.807 -2.892 -1.43 -0.98", "O10 -2.664 1.864 2.816 -1.43 -1.05", "O11 -2.873 1.390 -0.448 -1.43 -1.10", "O12 -0.217 -1.522 -3.424 -1.42 -1.39", "Y13 1.294 -2.193 1.274 +2.20 -0.39", "Y14 -1.348 -2.558 3.607 +2.19 -0.36", "Y15 1.243 2.432 -4.036 +2.19 -0.49", "Y16 -1.284 2.713 -1.079 +2.21 -0.52", "Y17 -1.396 0.141 -4.033 +2.20 -0.91", "Y18 -3.986 2.441 1.215 +2.20 -0.73", "Y19 -4.376 0.170 -1.389 +2.19 -0.69"]}, "references": {"Ge_Y(+1)": "One Ge lies on a 6-fold site of Y, with 4 O at 1.82 Å. The site of Y that holds Ge is of kind 2 of 2, which has 6 O at 2.25 to 2.33 Å in the perfect crystal."}, "primitive_cell_Å": ["5.3045 5.3045 5.3045", "5.3045 -5.3045 -5.3045", "-5.3045 5.3045 -5.3045"], "supercell_matrix": [[-1, 1, 0], [0, -1, 1], [1, 2, 1]], "nearest_image_Å": 15}, "run_times": ["r²SCAN relaxation in VASP, with core levels and a triplet's single point, 2 runs (160 atoms): 1,400 to 1,885 s each on 16 vCPUs (AMD EPYC).", "r²SCAN relaxation of the perfect cell in VASP, with core levels (160 atoms): 748 s on 16 vCPUs (AMD EPYC).", "r²SCAN single point in VASP, and its Bader charges in critic2, 3 runs (160 atoms): 571 to 1,003 s each on 16 vCPUs (AMD EPYC).", "r²SCAN single points without a core hole and with each, in VASP, from a semilocal warm-up, 3 runs (160 atoms): 994 to 1,148 s each on 16 vCPUs (AMD EPYC, Intel Xeon).", "HSE06 single point without a core hole, in VASP, from a semilocal warm-up, 3 runs (160 atoms): 3,377 to 5,679 s each on 16 vCPUs (AMD EPYC, Intel Xeon).", "HSE06 single point with a core hole, in VASP, from a semilocal warm-up, 5 runs (160 atoms): 2,953 to 4,735 s each on 16 vCPUs (AMD EPYC, Intel Xeon).", "PBEsol single points without a core hole and with each, in VASP, from a semilocal warm-up, 3 runs (160 atoms): 345 to 1,044 s each on 16 vCPUs (AMD EPYC, Intel Xeon).", "PBEsol single point without a core hole, in VASP, from a semilocal warm-up (160 atoms): 372 s on 16 vCPUs (AMD EPYC)."]}